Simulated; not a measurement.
{"formula": "BaAlSn", "space_group": "P-6m2", "property": "electric field gradients and quadrupole couplings", "method": {"name": "r²SCAN", "program": "dft", "known_error": "In our tests on 74 crystals, 83 quadrupole couplings of various elements lay typically 10% from the measured ones, and within 25% four times in five, though small ones can be far off."}, "notes": ["The gradients are for atoms at rest. Vzz is the tensor's principal value of largest size. A coupling is the size of eQVzz/h, for the isotope's tabulated quadrupole moment Q (Stone, IAEA, INDC(NDS)-0833, 2021).", "Spin–orbit coupling is left out, which can move the gradients at and beside Sn. In our tests it moved some heavy elements' by next to nothing, and Bi's in Bi₂Se₃ by over half."], "caution": "Some of these results are doubtful; see the notes after them.", "values": {"sites": {"Ba": {"Vzz_1e21_V_per_m2": 1.85, "asymmetry": 0.0, "isotope": "137Ba", "quadrupole_coupling_size_MHz": 10.6, "highest_NQR_line_MHz": 5.29}, "Al": {"Vzz_1e21_V_per_m2": -0.18, "asymmetry": 0.0, "Vzz_axis": "along c", "isotope": "27Al", "quadrupole_coupling_size_MHz": 0.646, "highest_NQR_line_MHz": 0.194}, "Sn": {"Vzz_1e21_V_per_m2": -4.67, "asymmetry": 0.0}}}, "structure": {"cell": {"a": 4.646, "c": 5.225}, "sites": [["Ba", "1a", 0, 0, 0], ["Al", "1d", "1/3", "2/3", 0.5], ["Sn", "1f", "2/3", "1/3", 0.5]], "relaxed_in": "r²SCAN", "starting_structure": "a calculated one from the Materials Project"}, "ground_state": {"method": "r²SCAN", "program": "dft", "energy_above_hull_meV_per_atom": 15, "magnetic_order": "none"}, "notes_on_the_results": {"notes": ["By Löwdin's projections, Al's p orbital along the axis of Vzz holds 0.86 electrons, and the two across it 0.69 each on average. These counts move charge from anions to cations, so they compare only between sites with like neighbours, and to about 0.03 electron. In our tests an imbalance of under 0.2 electron followed the gradient poorly.", "At Ba and Sn, a coarser mesh of k-points may change the gradient by up to a quarter, or by 0.04 × 10²¹ V/m² where it is small.", "The remaining notes are on the crystal's structure and ground state.", "Another structure of this formula, one from Alexandria in space group P6_3/mmc, lies 5 meV per atom below the crystal."]}, "run_times": {"this_property": ["r²SCAN single point with electric field gradients (3 atoms, 12,672 k-points): 15 s on 16 vCPUs (AMD EPYC).", "r²SCAN single point with electric field gradients (3 atoms, 4,800 k-points): 20 s on 4 vCPUs (AMD EPYC).", "r²SCAN single point (3 atoms, 2,548 k-points): 14 s on 4 vCPUs (AMD EPYC).", "Together these used 6.3 vCPU-minutes."]}}